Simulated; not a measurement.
{"formula": "YInSn", "space_group": "Cmcm", "property": "relaxed structure and formation energy", "method": {"name": "r²SCAN", "program": "dft", "known_error": "On alloys and other crystals with few anions or none in our tests, it missed measured formation enthalpies by 0.05 eV per atom and volumes by 1.5% on average. Its competing phases and elements may have used any of our builds. Put on one zero, their energies agreed within 0.13 meV per atom in nine of ten, but about one magnetic run in fifty ended in another state."}, "notes": ["A learned potential took the relaxation's first steps, and DFT finished it. No distortion of lower symmetry was looked for, except any that an order of spins or orbitals brings, so the crystal may be unstable against one.", "The values with spin–orbit coupling rest on a further run, with no atom moved. All the others leave it out.", "The hull is built from a list of measured and predicted phases of these elements, in the same method. Most of those were relaxed by a learned potential and then loosely by DFT, which in a few left the potential's cell as it was.", "In our tests the cohesive energies of 22 transition metals missed by 0.4 eV per atom on average, and a compound carries its elements' errors in proportion.", "The states at the Fermi level are averaged over about 0.1 eV.", "The formation energy is relative to hcp Y (ferromagnetic in r²SCAN, unlike the real metal; the moments lower that metal by about 40 meV per Y atom), tetragonal In and grey Sn.", "Our list of phases has no other structure of this formula, so none was compared.", "r²SCAN puts grey tin, the reference for Sn, about 0.1 eV per atom too far below white tin, the metal (against the real difference in Mehl et al., arXiv:2010.07168). So a metal's formation energy can be about 0.1 eV too high for each Sn atom, as our fit to measured intermetallics also finds, with a wide scatter. That changes its energy above the hull only where elemental Sn is a competing phase."], "structure": {"cell": {"a": 4.482, "b": 16.129, "c": 4.327}, "sites": [["Y", "4c", 0, 0.0918, 0.25], ["In", "4c", 0, 0.7436, 0.25], ["Sn", "4c", 0, 0.4307, 0.25]], "relaxed_in": "r²SCAN", "before_relaxation": {"source": "a calculated one from the Alexandria database", "space_group": "Cmcm", "cell": {"a": 4.54, "b": 16.161, "c": 4.308}, "sites": [["Y", "4c", 0, 0.0912, 0.25], ["In", "4c", 0, 0.7444, 0.25], ["Sn", "4c", 0, 0.4302, 0.25]]}}, "values": {"formation_energy_eV_per_atom": -0.593, "energy_above_hull_meV_per_atom": 44, "cohesive_energy_eV_per_atom": 3.85, "band_gap_eV": 0.0, "states_at_fermi_level_per_eV_per_atom": 0.53, "unenhanced_sommerfeld_coefficient_mJ_per_K2_per_mol_of_atoms": 1.26, "density_g_per_cm3": 6.85, "volume_Å3_per_atom": 26.07, "magnetic_order": "none", "formation_energy_with_spin_orbit_eV_per_atom": -0.595, "band_gap_with_spin_orbit_eV": 0.0, "states_at_fermi_level_with_spin_orbit_per_eV_per_atom": 0.53, "dimensions_of_bonding": 3, "is_polar": false, "nearest_neighbours_Å": {"Sn–Sn": 3.11, "In–In": 3.12, "Y–Sn": 3.14}, "neighbours": {"Y": "6 Sn (4 at 3.14 and 2 at 3.43 Å), 4 In (2 at 3.32 and 2 at 3.42 Å) and 2 Y at 3.67 Å", "In": "4 In at 3.12 Å, 4 Y (2 at 3.32 and 2 at 3.42 Å) and 2 Sn at 3.55 Å", "Sn": "2 Sn at 3.11 Å, 6 Y (4 at 3.14 and 2 at 3.43 Å) and 2 In at 3.55 Å"}, "lowest_mixture_of_other_formulas": [{"formula": "YIn3", "space_group": "Pm-3m", "share_of_atoms": 0.444, "formation_energy_eV_per_atom": -0.528, "structure_is_from": "the Materials Project"}, {"formula": "YSn2", "space_group": "Cmcm", "share_of_atoms": 0.333, "formation_energy_eV_per_atom": -0.639, "structure_is_from": "the Materials Project"}, {"formula": "YSn", "space_group": "Cmcm", "share_of_atoms": 0.222, "formation_energy_eV_per_atom": -0.853, "structure_is_by_analogy": true}], "energy_above_that_mixture_meV_per_atom": 44}, "notes_on_the_results": {"notes": ["No lower state came from starting with parallel or opposed spins."]}, "run_times": {"relaxation_and_ground_state": ["The learned potential PET-MAD, first guess at the structure, which DFT may not use (6 atoms): 13 s on 4 vCPUs (AMD EPYC).", "r²SCAN single point, 10 runs: from 7 s (6 atoms, 224 k-points, light settings) to 18 s (12 atoms, 112 k-points, spin-polarised, light settings) on 4 vCPUs (AMD EPYC), summing to 2.2 min.", "r²SCAN single point, 3 runs (12 atoms, spin-polarised, light settings): from 9 s to 11 s (both of those: 120 k-points) on 16 vCPUs (AMD EPYC), summing to 30 s.", "r²SCAN relaxation (6 atoms, 280 k-points, 6 steps): 11 s on 16 vCPUs (AMD EPYC).", "r²SCAN single point with band energies (6 atoms, 270 k-points, bands at 262 k-points): 8 s on 16 vCPUs (AMD EPYC).", "r²SCAN single point with density of states (6 atoms, 189 k-points, 1,512-point k-mesh for the density of states): 8 s on 16 vCPUs (AMD EPYC).", "r²SCAN+SOC single point with density of states (6 atoms, 189 k-points, 1,512-point k-mesh for the density of states): 27 s on 16 vCPUs (AMD EPYC).", "Together these used 32 vCPU-minutes."]}}